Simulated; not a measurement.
{"formula": "FePd2", "space_group": "P-3m1", "property": "magnetocrystalline anisotropy and orbital moments", "method": {"name": "r²SCAN with spin–orbit coupling, in the projected form, by second variation, summed by tetrahedra", "program": "dft", "known_error": "On 20 ferromagnetic metals in our tests, given their measured structures and orders, it had the measured easy direction for 16 and the anisotropy constant within a factor of two for 10, but another order can reverse its sign. r²SCAN has no unique form for spins that can tilt. On 60 random magnets with small cells, in the DFT code but with smearing, older PAW data and coarser k-meshes, the spin–orbit part in its multicollinear form, which we trust less, differed from the projected form's by a median of 21%, and had the other sign for 6. In the projected form, second variation came within 10% of self-consistent runs for 56 of the 58 of those that had both."}, "notes": ["The anisotropy field is 2K/M, the magnetic hardness is √(K/μ₀M²), and the bound on the energy product is for a coercivity as large as that field.", "The anisotropy is for 0 K, and includes the dipolar energy. We haven't tested the orbital moments against measurements.", "The remaining notes are on the crystal's structure and ground state.", "r²SCAN puts the magnetic metals Cr, Fe and Co too low in energy beside many of their compounds, so one that has been made can seem unstable, most of all where that element is among its competing phases.", "r²SCAN can give a metal moments that are too large, or that the real one lacks, and can choose the wrong order."], "caution": "The crystal's structure or ground state is in some doubt; see the notes after the results.", "values": {"anisotropy_constant_MJ_per_m3": 0.19, "anisotropy_energy_meV_per_magnetic_atom": 0.05, "easy_axis": "c", "direction_is_clear_of_the_k_point_error": true, "anisotropy_field_T": 0.45, "magnetic_hardness_parameter": 0.46, "bound_on_the_energy_product_kJ_per_m3": 215, "spin_magnetisation_T": 1.05, "orbital_moments_μB": {"spins along c": {"Fe": 0.069, "Pd": 0.032}, "spins along a": {"Fe": 0.046, "Pd": 0.033}}}, "structure": {"cell": {"a": 2.747, "c": 6.517}, "sites": [["Fe", "1a", 0, 0, 0], ["Pd", "2d", "1/3", "2/3", 0.3187]], "relaxed_in": "r²SCAN", "starting_structure": "a calculated one from the Materials Project"}, "ground_state": {"method": "r²SCAN", "program": "dft", "energy_above_hull_meV_per_atom": 51, "magnetic_order": "ferromagnetic"}, "notes_on_the_results": {"notes": ["Spin–orbit coupling is added to the collinear state by second variation. In r²SCAN the spin moments within atomic spheres are Fe 3.31, Pd 0.32 μB. The magnetic atoms are taken to be those of Fe.", "The easy axis is c. Spins at right angles to it, along a, cost 0.050 meV per magnetic atom more, so K = 0.188 MJ/m³, to within about 0.039 from the k-points and how they are summed.", "In meV per magnetic atom, the energy along a less that along c is made of +0.147 from spin–orbit coupling in second variation with smearing, +0.017 from removing the smearing and −0.114 from the dipolar fields between the atoms (without a sample's shape). Half the change in each element's spin–orbit energy is Fe +0.126, Pd +0.056. That splits what two elements cause together equally between them, and would add up to the first part if second order were exact.", "Orbital moments are means over a site's atoms, projected on orthogonalised (Löwdin) atomic orbitals, in second variation, and positive where parallel to the atom's spin.", "The dipolar part is summed over the spin density of the run without spin–orbit coupling. It leaves out each atom's field on itself, taking an atom to be all the points that lie nearest to it. With touching spheres as the atoms, it would be −0.113 meV per magnetic atom, in place of −0.114.", "In its projected form, r²SCAN sees the spin density only along the direction that is being tested, so a tilt of the spins away from that direction has no exchange field.", "The finest k-mesh has 9,000 points. The directions' energies are summed on it by tetrahedra, which have no smearing but converge more slowly with the k-mesh. The density, the spin and orbital moments and the elements' shares have a Gaussian smearing of 0.1 eV. The PAW data and the cutoff, of 561 eV, are the defaults of the DFT code.", "The remaining notes are on the crystal's structure and ground state.", "The crystal lies 51 meV per atom above another structure of this formula, one from Alexandria in space group I4/mmm."]}, "run_times": {"this_property": ["r²SCAN single point (3 atoms, 1,125 k-points, spin-polarised): 8 s on 4 vCPUs (Intel Xeon).", "NumPy and SciPy, dipolar sum over the spin density: 1 s on 4 vCPUs (Intel Xeon).", "r²SCAN single point with force-theorem magnetic anisotropy, continued from the converged state (3 atoms, 1,125 k-points, 9,000-point k-mesh for the non-self-consistent bands, spin-polarised): 56 s on 4 vCPUs (Intel Xeon).", "Together these used 4.3 vCPU-minutes."]}}